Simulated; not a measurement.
{"formula": "Hg3CdTe4", "space_group": "P-43m", "property": "optical response and colour of a metal", "method": {"name": "r²SCAN+rVV10", "program": "dft", "known_error": "In our tests on 21 metals, its reflectance near 633 nm missed the measured one by 4 percentage points in the median, but by 19 to 28 in copper, TiN and AuAl₂, and in an earlier test by 38 in VN."}, "notes": ["The spectrum is that of independent particles, without local fields or spin–orbit coupling. The free electrons' damping isn't calculated, but taken as 0.1 eV. The transitions between bands are smeared by 0.1 eV, and their lifetimes, which would smooth peaks and dips, are left out.", "A reflectance is a flat surface's at normal incidence, and the colour is that of its mirror reflection in daylight. They and ε are means over polarisations. The film is free-standing and has that mean ε, and the sunlight is AM1.5G. The sphere is far smaller than the wavelength, and a value for a range is a mean over photon energy."], "caution": "Some of these results are doubtful; see the notes after them.", "structure": {"cell": {"a": 6.525}, "sites": [["Hg", "3c", 0, 0.5, 0.5], ["Cd", "1a", 0, 0, 0], ["Te", "4e", 0.2496, 0.2496, 0.2496]], "relaxed_in": "r²SCAN+rVV10", "starting_structure": "a calculated one from the Materials Project"}, "values": {"unscreened_plasma_energy_of_free_electrons_eV": null, "lowest_plasmon_eV": null, "interband_onset_eV": null, "reflectance_percent": {"450 nm": 31, "550 nm": 38, "633 nm": 41, "650 nm": 40}, "permittivity_at_633_nm": {"ε1": 15, "ε2": 11}, "interband_ε2": {"0.5 eV": 3.0, "0.75 eV": 3.0, "1 eV": 3.2, "1.25 eV": 3.5, "1.5 eV": 4.2, "2 eV": 12, "3 eV": 7.1, "5 eV": 10}, "colour_CIELAB": {"L*": 68, "a*": 1, "b*": 9, "C*": 9}, "sunlight_absorbed_by_an_opaque_piece_percent": 66, "daylight_through_a_10_nm_film_percent": 36, "absorption_of_a_small_sphere_in_water_um2_per_um3": {"400 to 700 nm": 12, "700 to 1350 nm": 2.1}, "mean_interband_ε2_from_800_to_2500_nm": 3.4}, "ground_state": {"method": "r²SCAN+rVV10", "program": "dft", "energy_above_hull_meV_per_atom": 4, "magnetic_order": "none"}, "notes_on_the_results": {"notes": ["In this method it is a semimetal, whose few free carriers depend on how the Fermi level is smeared. Their plasma energy comes out about 0.1 eV, which is too rough to count as a value, and the plasmon gets none either.", "Up to 8 eV, the mean ε₂ of the transitions between bands has local peaks of 13 at 2.1 eV, 12 at 4.2 eV, 11 at 4.9 eV and 9.9 at 6.1 eV. It is already over 1 at 0.3 eV, the lowest energy that is looked at, so no onset is given.", "The absorption of a small sphere of it in water has no strong, clear peak between 0.5 and 5 eV, but rises to 48 μm² per μm³ by 5 eV. The sphere's plasmon needs ε₁ near −3.5 and a small ε₂.", "The remaining notes are on the crystal's structure and ground state.", "The ground state's bands, in r²SCAN+rVV10, touch or overlap only slightly, and that functional can close a real gap."]}, "run_times": {"this_property": ["r²SCAN+rVV10 single point with independent-particle optics (8 atoms, 256 k-points, 74 empty bands): 16 min on 4 vCPUs (AMD EPYC)."]}}